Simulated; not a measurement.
{"formula": "YAgSn2Se4", "space_group": "P2/m", "property": "Bader charges", "method": {"name": "r²SCAN+rVV10, with Bader's analysis of the density", "program": "our DFT code", "known_error": "In our tests on over 100 crystals, our DFT code's and VASP's mean charges of an element differed by 0.01 e in the median, and by about 0.3 e at most, in perchlorates, where our DFT code's match a calculation with all the electrons."}, "notes": ["Sites are numbered by element in the order of the structure's list, and are given only where an element's atoms differ by 0.05 e or more.", "A Bader charge is not an oxidation state: in a salt it's usually smaller, and in an alloy it also counts how the atoms share the space.", "Our own script averages the atoms' charges, and gives any maximum of the density on a bond between two like atoms of a non-metal or metalloid to those atoms.", "The values leave out spin–orbit coupling.", "The remaining notes are on the crystal's structure and ground state.", "r²SCAN+rVV10 puts Cu's and Ag's filled d levels too high, so such a compound's gap is typically 0.6 to 1.1 eV too narrow, and can close."], "values": {"mean_charges_e": {"Ag": 0.38, "Y": 1.93, "Sn": 0.96, "Se": -1.06}, "charges_of_unlike_sites_e": {"Sn1": 1.01, "Sn2": 0.91, "Se1": -1.12, "Se2": -1.0}, "mean_basin_volumes_Å3": {"Ag": 20.2, "Y": 15.6, "Sn": 23.1, "Se": 30.4}}, "structure": {"cell": {"a": 7.089, "b": 4.146, "c": 7.337, "beta": 109.34}, "sites": [["Ag", "1a", 0, 0, 0], ["Y", "1e", 0.5, 0.5, 0], ["Sn", "1f", 0, 0.5, 0.5], ["Sn", "1g", 0.5, 0, 0.5], ["Se", "2m", 0.259, 0, 0.7625], ["Se", "2n", 0.2474, 0.5, 0.2353]], "relaxed_in": "r²SCAN+rVV10", "starting_structure": "a calculated one from the Alexandria database"}, "ground_state": {"method": "r²SCAN+rVV10", "program": "our DFT code", "energy_above_hull_meV_per_atom": 87, "magnetic_order": "none"}, "run_times": {"this_property": ["Our DFT code, r²SCAN+rVV10 single point with Bader charges (8 atoms, 200 k-points): 31 s on 4 vCPUs (AMD EPYC)."]}}